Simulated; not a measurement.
{"formula": "BaCu2(AsO4)2", "space_group": "P-1", "property": "magnetic ground state among collinear orders", "method": {"name": "r²SCAN+U (U = 3 eV on Cu)", "program": "dft", "known_error": "It can choose the wrong order, or give one to a crystal that really has none, and on three antiferromagnets of divalent Cu in our tests, r²SCAN with a U made the strongest coupling 1.3 to 1.9 times the measured one. Its competing phases and elements may have used any of our builds. Put on one zero, their energies agreed within 0.13 meV per atom in nine of ten, but about one magnetic run in fifty ended in another state."}, "notes": ["The moments are spins alone, and a site's is that within a sphere whose radius is about 0.4 of its atom's shortest bond.", "A label such as O1 counts that element's sites, in the structure's order.", "In our tests on ten oxides and oxychlorides of divalent Cu, the gap in r²SCAN with a U missed measured ones by 0.4 eV on average, and was from 1.0 too narrow to 0.4 too wide."], "caution": "Some of these results are doubtful; see the notes after them.", "values": {"magnetic_order": "antiferromagnetic", "kind_of_order_is_decided_in_this_method": true, "net_moment_μB_per_formula_unit": 0.0, "site_moments_μB": {"Cu": [0.7, -0.7], "O1": [0.05, -0.05], "O2": [0.05, -0.05], "O3": [0.05, -0.05], "O4": [0.06, -0.06]}, "list_of_orders": [{"order": "the ground state's order (spins opposed in none of the Cu–Cu pairs at 3.84 Å, none at 4.26 Å, all at 4.28 Å and none at 5.12 Å)", "energy_meV_per_magnetic_atom": -7.5}, {"order": "spins opposed in none of the Cu–Cu pairs at 3.84 Å, all at 4.26 Å, all at 4.28 Å and none at 5.12 Å", "energy_meV_per_magnetic_atom": -7.3}, {"order": "spins opposed in all of the Cu–Cu pairs at 3.84 Å, none at 4.26 Å, none at 4.28 Å and none at 5.12 Å", "energy_meV_per_magnetic_atom": -6.7}, {"order": "spins opposed in all of the Cu–Cu pairs at 3.84 Å, all at 4.26 Å, none at 4.28 Å and none at 5.12 Å", "energy_meV_per_magnetic_atom": -6.6}, {"order": "parallel spins", "energy_meV_per_magnetic_atom": 0}]}, "structure": {"cell": {"a": 5.572, "b": 6.255, "c": 6.157, "alpha": 72.27, "beta": 87.99, "gamma": 70.84}, "sites": [["Ba", "1a", 0, 0, 0], ["Cu", "2i", 0.2259, 0.3332, 0.3181], ["As", "2i", 0.3283, 0.4168, 0.7816], ["O", "2i", 0.1166, 0.6944, 0.7327], ["O", "2i", 0.2206, 0.2683, 0.6391], ["O", "2i", 0.3367, 0.2406, 0.0558], ["O", "2i", 0.3704, 0.5903, 0.2679]], "relaxed_in": "r²SCAN+U (U = 3 eV on Cu)", "starting_structure": "a calculated one from the Open Quantum Materials Database"}, "ground_state": {"method": "r²SCAN+U", "program": "dft", "energy_above_hull_meV_per_atom": 26}, "notes_on_the_results": {"notes": ["By their coarse meshes of k-points, the list's energies can be several meV off.", "The crystal's relaxation moved far from the starting structure.", "The crystal lies 26 meV per atom above another structure of this formula, a measured one (COD 2002702) in space group P2_1/c.", "Spins are parallel out to 4.26 Å, and opposed in all of the Cu–Cu pairs at 4.28 Å and in none at 5.12 Å. The spins form (001) layers 2.1 to 3.7 Å apart, two up and two down.", "This is the lowest state found from 22 collinear starts. The list's distances and energies, per Cu, are from rougher runs with fewer k-points, on the structure relaxed from parallel spins. With the full k-points, and relaxed only where that promised a gain, this state lies 7.5 meV per Cu below parallel spins. Relaxing this order promised next to no gain, so its structure is the one to which the parallel start relaxed. The list leaves out further states, from −4.4 up.", "The electrons with a U may settle in several states, and this is the lowest that a search found in this cell."]}}